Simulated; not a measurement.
{"formula": "Ca2Pt4SnSi3", "space_group": "P-4m2", "property": "Bader charges", "method": {"name": "r²SCAN, with Bader's analysis of the density", "program": "our DFT code", "known_error": "In our tests on over 100 crystals, our DFT code's and VASP's mean charges of an element differed by 0.01 e in the median, and by about 0.3 e at most, in perchlorates, where our DFT code's match a calculation with all the electrons."}, "notes": ["Sites are numbered by element in the order of the structure's list, and are given only where an element's atoms differ by 0.05 e or more.", "A Bader charge is not an oxidation state: in a salt it's usually smaller, and in an alloy it also counts how the atoms share the space.", "Our own script averages the atoms' charges, and gives any maximum of the density on a bond between two like atoms of a non-metal or metalloid to those atoms.", "Electrons between the atoms, as in an electride, count as an atom's unless the density has a maximum there.", "The values leave out spin–orbit coupling."], "structure": {"cell": {"a": 4.24, "c": 10.282}, "sites": [["Ca", "2g", 0, 0.5, 0.242], ["Pt", "1a", 0, 0, 0], ["Pt", "1b", 0.5, 0.5, 0], ["Pt", "2g", 0, 0.5, 0.6473], ["Sn", "1c", 0.5, 0.5, 0.5], ["Si", "1d", 0, 0, 0.5], ["Si", "2g", 0, 0.5, 0.8772]], "relaxed_in": "r²SCAN", "starting_structure": "a calculated one from the Alexandria database"}, "values": {"mean_charges_e": {"Ca": 1.45, "Pt": -1.48, "Sn": 0.69, "Si": 0.78}, "charges_of_unlike_sites_e": {"Pt1": -1.28, "Pt2": -1.29, "Pt3": -1.68, "Si1": 0.34, "Si2": 1.0}, "mean_basin_volumes_Å3": {"Ca": 13.2, "Pt": 24.9, "Sn": 18.2, "Si": 13.5}}, "ground_state": {"method": "r²SCAN", "program": "our DFT code", "energy_above_hull_meV_per_atom": 45, "magnetic_order": "none"}, "run_times": {"this_property": ["Our DFT code, r²SCAN single point with Bader charges (10 atoms, 486 k-points): 54 s on 4 vCPUs (AMD EPYC)."]}}